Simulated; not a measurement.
{"formula": "TaIr2", "space_group": "Cmmm", "property": "plasma frequency and Fermi velocity", "method": {"name": "r²SCAN", "program": "The DFT code and BoltzTraP2 26.3.1", "known_error": "In our tests on 28 metals, its plasma frequencies missed the measured ones by 13% in the median and were mostly too high, most of all in the magnets Fe and FeSn, at 1.7 and 2.6 times the measured."}, "notes": ["BoltzTraP2 interpolated the bands from 2448 irreducible k-points. The sums over the Fermi surface are at 300 K, without spin–orbit coupling. The plasma frequency is Drude's, unscreened. All electrons are taken to have one mean free path λ, which isn't calculated. Correlations that make electrons heavier are left out."], "values": {"plasma_frequency_eV": 3.71, "rms_fermi_velocity_1e5_m_per_s": 4.35, "resistivity_times_mean_free_path_1e-16_ohm_m2": 17.3, "lowest_plasma_frequency_eV": 2.66, "highest_plasma_frequency_eV": 4.47, "resistivity_times_mean_free_path_along_best_axis_1e-16_ohm_m2": 12.0, "resistivity_times_mean_free_path_along_worst_axis_1e-16_ohm_m2": 29.0}, "structure": {"cell": {"a": 3.924, "b": 12.035, "c": 3.866}, "sites": [["Ta", "4i", 0, 0.3434, 0], ["Ir", "2a", 0, 0, 0], ["Ir", "2c", 0.5, 0, 0.5], ["Ir", "4j", 0, 0.1657, 0.5]], "relaxed_in": "r²SCAN", "starting_structure": "a calculated one from the Open Quantum Materials Database"}, "ground_state": {"method": "r²SCAN", "program": "dft", "energy_above_hull_meV_per_atom": 0, "magnetic_order": "none"}, "notes_on_the_results": {"notes": ["The plasma frequency is 4.47 eV along a, 3.79 along c and 2.66 along b, with a root mean square of 3.71.", "The resistivity times λ is 12.0 × 10⁻¹⁶ Ω m² along a, 18.0 along c and 29.0 along b, with a harmonic mean of 17.3."]}, "run_times": {"this_property": ["r²SCAN single point with band energies, 4 runs (6 atoms, 480 k-points): from 11 s (bands at 149 k-points) to 19 s (bands at 320 k-points) on 4 vCPUs (AMD EPYC), summing to 58 s.", "r²SCAN single point with band energies, 4 runs (6 atoms, 480 k-points): from 8 s (bands at 375 k-points) to 12 s (bands at 1,224 k-points) on 16 vCPUs (AMD EPYC), summing to 43 s.", "BoltzTraP2, band interpolation and Boltzmann transport, 4 runs (6 atoms, 6 bands): from 4 s (149 irreducible k-points) to 36 s (2,448 irreducible k-points) on 4 vCPUs (AMD EPYC), summing to 55 s.", "Together these used 19 vCPU-minutes."]}}